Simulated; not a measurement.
{"formula": "C5H5CdCl3N4", "space_group": "P2_1/c", "property": "refractive index and optical absorption", "method": {"name": "r²SCAN+rVV10 by independent particles, moved to HSE06's gap, without excitons, local fields, phonons or spin–orbit coupling", "program": "dft", "known_error": "In our tests on 54 crystals with direct gaps over 1.2 eV, it missed the refractive index measured below the gap by 3% on average, while Abbe numbers were about a quarter too high, and absorption near the edge was often only half the measured."}, "notes": ["Local fields would lower the index and the absorption most for light polarised perpendicular to its chains.", "The onsets rest on HSE06's gap, which is too narrow in such halides, and leave out excitons, which lower a real edge and so take back part of that error. In our tests on five, that gap lay from 1.5 eV under the measured edge of absorption to 0.3 above it.", "Coordinates of k are in the reciprocal axes of the conventional cell.", "The remaining notes are on the crystal's structure and ground state.", "The gap in r²SCAN+rVV10 is typically 20 to 30% too narrow, by our tests."], "values": {"refractive_index_at_long_wavelengths": 1.79, "electronic_permittivity": 3.21, "refractive_index_at_589_nm": 1.83, "refractive_index_at_589_nm_by_polarisation": {"along b": 1.67, "at 29° from c": 1.85, "at 22° from a": 1.95}, "birefringence_at_long_wavelengths": 0.253, "birefringence_at_589_nm": 0.28, "abbe_number": 27, "onset_of_direct_absorption_at_1_per_μm_eV": 4.39, "onset_above_band_gap_eV": 0.08, "onset_of_direct_absorption_at_10_per_μm_eV": 4.63, "direct_absorption_at_589_nm_per_μm": 0, "efficiency_of_an_ideal_solar_cell_0.5_μm_thick_by_direct_absorption_percent": 0.0}, "structure": {"cell": {"a": 11.683, "b": 12.344, "c": 6.648, "beta": 96.81}, "sites": [["Cd", "4e", 0.1751, 0.2456, 0.4495], ["C", "4e", 0.139, 0.6053, 0.8102], ["C", "4e", 0.1926, 0.6487, 0.9928], ["C", "4e", 0.2045, 0.5798, 0.6594], ["C", "4e", 0.365, 0.638, 0.8832], ["C", "4e", 0.4972, 0.6054, 0.6858], ["N", "4e", 0.3057, 0.6657, 0.0316], ["N", "4e", 0.3189, 0.5985, 0.6992], ["N", "4e", 0.4012, 0.5789, 0.5747], ["N", "4e", 0.4796, 0.6412, 0.8729], ["H", "4e", 0.047, 0.5915, 0.7886], ["H", "4e", 0.1407, 0.67, 0.1118], ["H", "4e", 0.1739, 0.5457, 0.5129], ["H", "4e", 0.4184, 0.098, 0.8635], ["H", "4e", 0.4586, 0.1635, 0.5112], ["Cl", "4e", 0.0303, 0.1609, 0.1631], ["Cl", "4e", 0.1879, 0.0873, 0.7091], ["Cl", "4e", 0.3372, 0.1665, 0.2425]], "relaxed_in": "r²SCAN+rVV10", "starting_structure": "a measured one from the Crystallography Open Database"}, "ground_state": {"method": "r²SCAN+rVV10", "program": "dft", "energy_above_hull_meV_per_atom": 219, "magnetic_order": "none"}, "notes_on_the_results": {"notes": ["Every transition is moved up by 0.90 eV, which makes the least direct gap 4.31 eV, as in HSE06. That is also its band gap.", "The transition across r²SCAN+rVV10's least direct gap, at the zone-boundary point k = (0.5, 0, 0), is weak: its Kane energy 2|p|²/m is 0.03 eV, as a mean over polarisations. The first transition at that point whose mean Kane energy is 1 eV or more lies 1.21 eV higher.", "Some polarisation reaches 1 per μm at 4.38 eV, and at 4.47 eV all of them do, a spread of 0.09 eV. The first polarisation lies at 32° from c and the last along b, 90° apart.", "Up to 11 eV, the mean ε₂, smoothed by 0.1 eV, has 6 peaks, of which the lowest in energy and the most prominent are 1.6 at 4.8 eV, 2.9 at 5.7 eV, 3.6 at 6.6 eV and 2.9 at 10.2 eV."]}, "run_times": {"this_property": ["HSE06 single point with band energies (72 atoms, 6 k-points, bands at 6 k-points): 43 s on 32 vCPUs (AMD EPYC).", "r²SCAN+rVV10 single point with independent-particle optics (72 atoms, 20 k-points, 378 bands, k·p interpolation between the k-points): 77 s on 16 vCPUs (AMD EPYC).", "r²SCAN+rVV10 single point with independent-particle optics (72 atoms, 20 k-points, 1 k-point for the optics, 110 empty bands): 49 s on 16 vCPUs (AMD EPYC).", "Together these used 57 vCPU-minutes."]}}